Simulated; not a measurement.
{"formula": "Rb2YPuO6", "space_group": "Fm-3m", "property": "relaxed structure and formation energy", "method": {"name": "r²SCAN+U (U = 1 eV on Pu)", "program": "dft", "known_error": "On 18 oxides and halides of Np and Pu in our tests, each left out of the fit of its elements' energies, it missed measured formation enthalpies by 0.04 eV per atom on average, but, partly against estimated enthalpies, it put some halides 0.05 to 0.27 too low."}, "notes": ["A learned potential took the relaxation's first steps, and DFT finished it. No distortion of lower symmetry was looked for, except any that an order of spins or orbitals brings, so the crystal may be unstable against one.", "The values with spin–orbit coupling rest on a further run, with no atom moved and the spins started along c. All the others leave it out.", "The hull is built from a list of measured and predicted phases of these elements, in the same method. Most of those were relaxed by a learned potential and then loosely by DFT, which in a few left the potential's cell as it was.", "The energies of the metals with a U, and of O₂, F₂ and Cl₂, each have a shift that is fitted to measured formation enthalpies.", "The density takes Pu's mass number as 244.", "The formation energy is relative to bcc Rb, hcp Y (ferromagnetic in r²SCAN, unlike the real metal; the moments lower that metal by about 40 meV per Y atom), Pu's fitted energy and O₂'s fitted energy.", "Our list of phases has no other structure of this formula, so none was compared.", "The moments on plutonium are the spins alone, without the orbital moment, which opposes the spin and is usually as large or larger. The real moments on plutonium, and their order, may be quite different, or they may vanish.", "Plutonium has no stable isotope, so this crystal is radioactive.", "Its gap is called direct or indirect in the zone of the magnetic cell, which is twice as large as the crystal's primitive cell and folds its bands.", "The formation energy isn't corrected for spin–orbit coupling.", "In our tests on NpO₂ and PuO₂, the gap in r²SCAN+U was 0.9 to 1.4 eV too narrow (against the measured gaps in McCleskey et al., J. Appl. Phys. 113, 013515, 2013).", "With spin–orbit coupling a gap in r²SCAN+U is usually too narrow, so it needn't be nearer the real one than the gap without.", "r²SCAN+U can choose the wrong magnetic order, or give one to a crystal that really has none."], "caution": "Some of these results are doubtful; see the notes after them.", "structure": {"cell": {"a": 8.567}, "sites": [["Rb", "8c", 0.25, 0.25, 0.25], ["Y", "4a", 0, 0, 0], ["Pu", "4b", 0.5, 0.5, 0.5], ["O", "24e", 0.2652, 0, 0]], "relaxed_in": "r²SCAN+U (U = 1 eV on Pu)", "before_relaxation": {"source": "a calculated one from the Alexandria database", "space_group": "Fm-3m", "cell": {"a": 8.664}, "sites": [["Rb", "8c", 0.25, 0.25, 0.25], ["Y", "4a", 0, 0, 0], ["Pu", "4b", 0.5, 0.5, 0.5], ["O", "24e", 0.2654, 0, 0]]}}, "values": {"formation_energy_eV_per_atom": -2.698, "energy_above_hull_meV_per_atom": 12, "band_gap_eV": 2.14, "gap_is_direct": false, "least_direct_gap_eV": 2.15, "density_g_per_cm3": 6.34, "volume_Å3_per_atom": 15.72, "magnetic_order": "antiferromagnetic", "kind_of_order_is_decided_in_this_method": true, "net_moment_μB_per_formula_unit": 0.0, "band_gap_with_spin_orbit_eV": 1.76, "dimensions_of_bonding": 3, "is_polar": false, "nearest_neighbours_Å": {"Pu–O": 2.01, "Y–O": 2.27, "Rb–O": 3.03}, "neighbours": {"Rb": "12 O at 3.03 Å [RbO₁₂ cuboctahedron]", "Y": "6 O at 2.27 Å [YO₆ octahedron]", "Pu": "6 O at 2.01 Å [PuO₆ octahedron]", "O": "1 Pu at 2.01 Å, 1 Y at 2.27 Å and 4 Rb at 3.03 Å"}, "shortest_distances_of_other_pairs_Å": {"Rb–Y": 3.71, "Rb–Pu": 3.71}, "lowest_mixture_of_other_formulas": [{"formula": "Rb2PuO4", "space_group": "I4/mmm", "share_of_atoms": 0.583, "formation_energy_eV_per_atom": -2.441, "structure_is_from": "the Materials Project"}, {"formula": "Y6PuO12", "space_group": "R-3", "share_of_atoms": 0.317, "formation_energy_eV_per_atom": -3.74, "structure_is_by_analogy": true}, {"formula": "RbO2", "space_group": "I4/mmm", "share_of_atoms": 0.1, "formation_energy_eV_per_atom": -1.022, "structure_is_from": "the Materials Project"}], "energy_above_that_mixture_meV_per_atom": 12}, "notes_on_the_results": {"notes": ["Through its 6 O, Y shares corners with 6 Pu. Through its 6 O, Pu shares corners with 6 Y. That count leaves out Rb.", "The relaxed crystal is itself among the listed phases, one from Alexandria.", "Occupations of the f shells' natural orbitals, out of 1 for each spin, with U = 1 eV on Pu: Pu, majority 0.99, 0.50 × 3, 0.23 × 3 and minority 0.35 × 3, 0.21 × 3, 0.00. These 5f orbitals are found without spin–orbit coupling, which would mix them, so the real states are combinations of them.", "The electrons with a U may settle in several states, and this is the lowest that a search found in this cell."]}, "run_times": {"relaxation_and_ground_state": ["The learned potential PET-OMat, first guess at the structure, which DFT may not use (10 atoms): 8 s on 4 vCPUs (AMD EPYC).", "r²SCAN+U single point, 10 runs: from 6 s (10 atoms, 4×4×4 k-mesh, light settings) to 40 s (10 atoms, 4×4×4 k-mesh, spin-polarised) on 4 vCPUs (Intel Xeon), summing to 3.7 min.", "r²SCAN+U single point (20 atoms, 108 k-points, spin-polarised): 25 s on 16 vCPUs (Intel Xeon).", "r²SCAN+U search for the lowest filling of the orbitals, 2 runs (16 k-points, spin-polarised, light settings): 27 s (20 atoms) and 28 s (10 atoms) on 4 vCPUs (Intel Xeon).", "r²SCAN+U relaxation (10 atoms, 4×4×4 k-mesh, spin-polarised, 4 steps): 36 s on 4 vCPUs (Intel Xeon).", "r²SCAN+U single point with band energies, 2 runs (20 atoms, 108 k-points, spin-polarised): 43 s (bands at 39 k-points) and 55 s (bands at 43 k-points) on 16 vCPUs (Intel Xeon).", "r²SCAN+U single point with band energies (20 atoms, 25 k-points, bands at 8 k-points, spin-polarised): 50 s on 4 vCPUs (Intel Xeon).", "r²SCAN+U+SOC single point with band energies, 2 runs (20 atoms, 25 k-points): 1.7 min (bands at 8 k-points) and 28 min (with a search for the band edges over many further k-points) on 16 vCPUs (Intel Xeon).", "Together these used 8.9 vCPU-hours."]}}